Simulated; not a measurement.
{"formula": "BiCu3O2(SeO3)2Cl", "space_group": "Pmmn", "property": "permittivity and refractive index", "units": {}, "notes": ["The starting structure is a measured one from the Crystallography Open Database, with 30 atoms in the primitive cell.", "The ground states with a U are in r²SCAN+U+rVV10 (U = 3 eV on Cu).", "Each ground state has the lowest of a few collinear magnetic orders, which needn't be the real crystal's.", "A method without structure_from relaxed the crystal itself. Its time sums all of its runs on this crystal, with any search of magnetic orders. A method with structure_from starts from that ground state, whose runs its time leaves out, and so does one with relaxed_again_from, which then relaxes the crystal by its own method. Runs on elements and free atoms, which many crystals share, are mostly left out too. Machines differ, so like runs' times can differ severalfold. K-points are counted before symmetry."], "calculated": {"the local density approximation": [{"method": "LDA", "program": "The DFT code and perhaps", "structure_from": "LDA", "calculation": "the dielectric response", "magnetic_order_of_its_ground_state": "antiferromagnetic", "qualified_as": {"refractive index": "of the electrons alone, at long wavelengths", "birefringence": "of the electrons alone, at long wavelengths; in size"}, "caution": "Some of these results are doubtful; see the notes after them.", "values": {"electronic permittivity": 9.1, "refractive index": 3.02, "birefringence": 0.843}, "details": {"electronic permittivity": "a mean over directions, with 8.88 along a, 6.68 along b and 11.7 along c of the calculated Pmn2_1 cell", "refractive index": "a mean over directions, with 2.98 along a, 2.58 along b and 3.43 along c of the calculated Pmn2_1 cell"}, "vCPU_hours": 658, "longest_run": "LDA DFPT Γ-point phonons, permittivity and Born charges with their ground state, unfinished (60 atoms, 48 k-points, spin-polarised): 20 h on 32 vCPUs (Intel Xeon)", "notes_on_the_results": {"notes": ["In LDA, whose gaps are usually too narrow, the least direct gap is only 0.44 eV, and spin–orbit coupling is left out, so the index and the figures that follow from it may be far off."]}}], "GGAs": [{"method": "BLYP", "program": "dft", "structure_from": "BLYP", "calculation": "the dielectric response", "magnetic_order_of_its_ground_state": "antiferromagnetic", "qualified_as": {"refractive index": "of the electrons alone, at long wavelengths", "birefringence": "of the electrons alone, at long wavelengths; in size"}, "caution": "Some of these results are doubtful; see the notes after them.", "values": {"electronic permittivity": 6.52, "refractive index": 2.55, "birefringence": 0.568}, "details": {"electronic permittivity": "a mean over directions, with 6.95 along a, 4.88 along b and 7.71 along c of the calculated Pmn2_1 cell", "refractive index": "a mean over directions, with 2.64 along a, 2.21 along b and 2.78 along c of the calculated Pmn2_1 cell"}, "vCPU_hours": 67, "longest_run": "BLYP DFPT Γ-point phonons, permittivity and Born charges with their ground state (30 atoms, 80 k-points, 320-point k-mesh for the field's response in a reduced basis, spin-polarised): 2.1 h on 32 vCPUs (AMD EPYC)", "notes_on_the_results": {"notes": ["In BLYP, whose gaps are usually too narrow, the least direct gap is only 0.58 eV, and spin–orbit coupling is left out, so the index and the figures that follow from it may be far off.", "The static permittivity is too unsure to count as a result. A polar vibration, at 15 cm⁻¹, is too near zero to tell whether the crystal would distort, since for such a vibration a real frequency under 21 cm⁻¹ can't be told from an imaginary one."]}}, {"method": "PBE", "program": "dft", "structure_from": "PBE", "calculation": "the dielectric response", "magnetic_order_of_its_ground_state": "antiferromagnetic", "qualified_as": {"refractive index": "of the electrons alone, at long wavelengths", "birefringence": "of the electrons alone, at long wavelengths; in size"}, "caution": "Some of these results are doubtful; see the notes after them.", "values": {"electronic permittivity": 6.54, "refractive index": 2.56, "birefringence": 0.56}, "details": {"electronic permittivity": "a mean over directions, with 6.92 along a, 4.94 along b and 7.74 along c of the calculated Pmn2_1 cell", "refractive index": "a mean over directions, with 2.63 along a, 2.22 along b and 2.78 along c of the calculated Pmn2_1 cell"}, "vCPU_hours": 102, "longest_run": "PBE DFPT Γ-point phonons, permittivity and Born charges with their ground state (30 atoms, 90 k-points, 360-point k-mesh for the field's response in a reduced basis, spin-polarised): 3.2 h on 32 vCPUs (AMD EPYC)", "notes_on_the_results": {"notes": ["In PBE, whose gaps are usually too narrow, the least direct gap is only 0.62 eV, and spin–orbit coupling is left out, so the index and the figures that follow from it may be far off.", "The static permittivity is too unsure to count as a result. It rests on a polar vibration so soft, at 26 cm⁻¹, that a small error in the forces would change it by more than a fifth."]}}, {"method": "PBEsol", "program": "dft", "structure_from": "PBEsol", "calculation": "the dielectric response", "magnetic_order_of_its_ground_state": "antiferromagnetic", "qualified_as": {"refractive index": "of the electrons alone, at long wavelengths", "birefringence": "of the electrons alone, at long wavelengths; in size"}, "caution": "Some of these results are doubtful; see the notes after them.", "values": {"electronic permittivity": 7.41, "refractive index": 2.72, "birefringence": 0.6}, "details": {"electronic permittivity": "a mean over directions, with 7.56 along a, 5.72 along b and 8.95 along c of the calculated Pmn2_1 cell", "refractive index": "a mean over directions, with 2.75 along a, 2.39 along b and 2.99 along c of the calculated Pmn2_1 cell"}, "vCPU_hours": 379, "longest_run": "PBEsol DFPT Γ-point phonons, permittivity and Born charges with their ground state (60 atoms, 48 k-points, 192-point k-mesh for the field's response in a reduced basis, spin-polarised): 12 h on 32 vCPUs (AMD EPYC)", "notes_on_the_results": {"notes": ["In PBEsol, whose gaps are usually too narrow, the least direct gap is only 0.59 eV, and spin–orbit coupling is left out, so the index and the figures that follow from it may be far off.", "The static permittivity is too unsure to count as a result. It rests on a polar vibration so soft, at 30 cm⁻¹, that a small error in the forces would change it by more than a fifth."]}}, {"method": "PBEsol", "program": "dft", "structure_from": "r²SCAN+rVV10", "calculation": "the electrons' response", "magnetic_order_of_its_ground_state": "ferromagnetic, undecided", "qualified_as": {"electronic permittivity": "on the structure from r²SCAN+rVV10", "refractive index": "on the structure from r²SCAN+rVV10, of the electrons alone, at long wavelengths", "birefringence": "on the structure from r²SCAN+rVV10, of the electrons alone, at long wavelengths; in size"}, "values": {"electronic permittivity": 6.46, "refractive index": 2.54, "birefringence": 0.37}, "details": {"electronic permittivity": "a mean over directions, with 7.24 along a, 6.76 along b and 5.39 along c of the calculated Pmmn cell", "refractive index": "a mean over directions, with 2.69 along a, 2.6 along b and 2.32 along c of the calculated Pmmn cell"}, "vCPU_hours": 5.0, "longest_run": "PBEsol DFPT permittivity and Born charges with their ground state (30 atoms, 72 k-points, 288-point k-mesh for the field's response in a reduced basis, spin-polarised): 9.3 min on 32 vCPUs (AMD EPYC)"}, {"method": "revPBE", "program": "dft", "structure_from": "revPBE", "calculation": "the dielectric response", "magnetic_order_of_its_ground_state": "antiferromagnetic", "qualified_as": {"refractive index": "of the electrons alone, at long wavelengths", "birefringence": "of the electrons alone, at long wavelengths; in size"}, "caution": "Some of these results are doubtful; see the notes after them.", "values": {"static permittivity": 22.0, "electronic permittivity": 6.15, "refractive index": 2.48, "birefringence": 0.632}, "details": {"static permittivity": "a mean over directions, with 40.7 along a, 7.58 along b and 17.7 along c of the calculated Pmn2_1 cell", "electronic permittivity": "a mean over directions, with 6.75 along a, 4.34 along b and 7.37 along c of the calculated Pmn2_1 cell", "refractive index": "a mean over directions, with 2.6 along a, 2.08 along b and 2.72 along c of the calculated Pmn2_1 cell"}, "vCPU_hours": 128, "longest_run": "revPBE DFPT Γ-point phonons, permittivity and Born charges with their ground state (30 atoms, 72 k-points, 96-point k-mesh for the field's response in a reduced basis, spin-polarised): 4.0 h on 32 vCPUs (Intel Xeon)", "notes_on_the_results": {"notes": ["In revPBE, whose gaps are usually too narrow, the least direct gap is only 0.59 eV, and spin–orbit coupling is left out, so the index and the figures that follow from it may be far off."]}}, {"method": "RPBE", "program": "dft", "structure_from": "RPBE", "calculation": "the dielectric response", "magnetic_order_of_its_ground_state": "antiferromagnetic", "qualified_as": {"refractive index": "of the electrons alone, at long wavelengths", "birefringence": "of the electrons alone, at long wavelengths; in size"}, "caution": "Some of these results are doubtful; see the notes after them.", "values": {"static permittivity": 21.1, "electronic permittivity": 6.02, "refractive index": 2.45, "birefringence": 0.655}, "details": {"static permittivity": "a mean over directions, with 38.9 along a, 6.87 along b and 17.5 along c of the calculated Pmn2_1 cell", "electronic permittivity": "a mean over directions, with 6.68 along a, 4.14 along b and 7.24 along c of the calculated Pmn2_1 cell", "refractive index": "a mean over directions, with 2.58 along a, 2.04 along b and 2.69 along c of the calculated Pmn2_1 cell"}, "vCPU_hours": 189, "longest_run": "RPBE DFPT Γ-point phonons, permittivity and Born charges with their ground state (30 atoms, 72 k-points, 96-point k-mesh for the field's response in a reduced basis, spin-polarised): 5.9 h on 32 vCPUs (Intel Xeon)", "notes_on_the_results": {"notes": ["In RPBE, whose gaps are usually too narrow, the least direct gap is only 0.58 eV, and spin–orbit coupling is left out, so the index and the figures that follow from it may be far off."]}}], "GGAs with dispersion forces": [{"method": "PBE+D3", "program": "dft", "structure_from": "PBE+D3", "calculation": "the dielectric response", "magnetic_order_of_its_ground_state": "antiferromagnetic", "qualified_as": {"refractive index": "of the electrons alone, at long wavelengths", "birefringence": "of the electrons alone, at long wavelengths; in size"}, "caution": "Some of these results are doubtful; see the notes after them.", "values": {"electronic permittivity": 6.73, "refractive index": 2.59, "birefringence": 0.448}, "details": {"electronic permittivity": "a mean over directions, with 6.91 along a, 5.5 along b and 7.8 along c of the calculated Pmn2_1 cell", "refractive index": "a mean over directions, with 2.63 along a, 2.34 along b and 2.79 along c of the calculated Pmn2_1 cell"}, "vCPU_hours": 431, "longest_run": "PBE+D3 DFPT Γ-point phonons, permittivity and Born charges with their ground state (60 atoms, 48 k-points, 192-point k-mesh for the field's response in a reduced basis, spin-polarised): 13 h on 32 vCPUs (AMD EPYC)", "notes_on_the_results": {"notes": ["In PBE+D3, whose gaps are usually too narrow, the least direct gap is only 0.70 eV, and spin–orbit coupling is left out, so the index and the figures that follow from it may be far off.", "The static permittivity is too unsure to count as a result. A polar vibration, at 27i cm⁻¹, is too near zero to tell whether the crystal would distort, since for such a vibration a real frequency under 31 cm⁻¹ can't be told from an imaginary one."]}}, {"method": "revPBE+D3", "program": "dft", "structure_from": "revPBE+D3", "calculation": "the dielectric response", "magnetic_order_of_its_ground_state": "antiferromagnetic", "qualified_as": {"refractive index": "of the electrons alone, at long wavelengths", "birefringence": "of the electrons alone, at long wavelengths; in size"}, "caution": "Some of these results are doubtful; see the notes after them.", "values": {"electronic permittivity": 6.56, "refractive index": 2.56, "birefringence": 0.408}, "details": {"electronic permittivity": "a mean over directions, with 6.74 along a, 5.43 along b and 7.5 along c of the calculated Pmn2_1 cell", "refractive index": "a mean over directions, with 2.6 along a, 2.33 along b and 2.74 along c of the calculated Pmn2_1 cell"}, "vCPU_hours": 397, "longest_run": "revPBE+D3 DFPT Γ-point phonons, permittivity and Born charges with their ground state (60 atoms, 48 k-points, 192-point k-mesh for the field's response in a reduced basis, spin-polarised): 12 h on 32 vCPUs (AMD EPYC)", "notes_on_the_results": {"notes": ["In revPBE+D3, whose gaps are usually too narrow, the least direct gap is only 0.71 eV, and spin–orbit coupling is left out, so the index and the figures that follow from it may be far off.", "The static permittivity is too unsure to count as a result.", "A vibration at Γ is imaginary, at 53i cm⁻¹, so in revPBE+D3 the crystal would distort, unless zero-point motion or heat holds it."]}}], "meta-GGAs": [{"method": "r²SCAN+rVV10 with independent particles and r²SCAN+rVV10's gap", "program": "dft", "structure_from": "r²SCAN+rVV10", "calculation": "an absorption spectrum", "magnetic_order_of_its_ground_state": "ferromagnetic, undecided", "qualified_as": {"electronic permittivity": "a mean over directions", "refractive index": "at long wavelengths; a mean over directions", "birefringence": "at long wavelengths; in size"}, "values": {"electronic permittivity": 5.04, "refractive index": 2.24, "birefringence": 0.103}, "vCPU_hours": 7.5, "longest_run": "r²SCAN+rVV10 single point with independent-particle optics (30 atoms, 96 k-points, 92 empty bands, spin-polarised): 27 min on 16 vCPUs (Intel Xeon)"}], "hybrid functionals": [{"method": "HSE06", "program": "dft", "structure_from": "r²SCAN+U+rVV10", "calculation": "the dielectric response", "magnetic_order_of_its_ground_state": "ferromagnetic, undecided", "qualified_as": {"electronic permittivity": "on the structure from r²SCAN+U+rVV10", "refractive index": "on the structure from r²SCAN+U+rVV10, of the electrons alone, at long wavelengths", "birefringence": "on the structure from r²SCAN+U+rVV10, of the electrons alone, at long wavelengths; in size"}, "caution": "Some of these results are doubtful; see the notes after them.", "values": {"electronic permittivity": 3.98, "refractive index": 2.0, "birefringence": 0.0876}, "details": {"electronic permittivity": "a mean over directions, with 4.1 along a, 4.1 along b and 3.75 along c of the calculated Pmmn cell", "refractive index": "a mean over directions, with 2.02 along a, 2.02 along b and 1.94 along c of the calculated Pmmn cell"}, "vCPU_hours": 13, "longest_run": "HSE06 DFPT permittivity and Born charges with their ground state (30 atoms, 12 k-points, spin-polarised): 22 min on 32 vCPUs (AMD EPYC)", "notes_on_the_results": {"notes": ["The field's k-mesh was a little too coarse. So the response is corrected by half of the change that PBEsol+U shows from that mesh to a converged one, since HSE06's electronic permittivity changed by about that share in our tests.", "The static permittivity is too unsure to count as a result.", "A vibration at Γ is imaginary, at 24i cm⁻¹, so in r²SCAN+U+rVV10 the crystal would distort, unless zero-point motion or heat holds it."]}}, {"method": "HSE06", "program": "dft", "structure_from": "r²SCAN+rVV10", "calculation": "the dielectric response", "magnetic_order_of_its_ground_state": "ferromagnetic, undecided", "qualified_as": {"electronic permittivity": "on the structure from r²SCAN+rVV10", "refractive index": "on the structure from r²SCAN+rVV10, of the electrons alone, at long wavelengths", "birefringence": "on the structure from r²SCAN+rVV10, of the electrons alone, at long wavelengths; in size"}, "caution": "Some of these results are doubtful; see the notes after them.", "values": {"electronic permittivity": 3.97, "refractive index": 1.99, "birefringence": 0.0897}, "details": {"electronic permittivity": "a mean over directions, with 4.09 along a, 4.08 along b and 3.74 along c of the calculated Pmmn cell", "refractive index": "a mean over directions, with 2.02 along a, 2.02 along b and 1.93 along c of the calculated Pmmn cell"}, "vCPU_hours": 29, "longest_run": "HSE06 DFPT permittivity and Born charges with their ground state (30 atoms, 24 k-points, spin-polarised): 53 min on 32 vCPUs (AMD EPYC)", "notes_on_the_results": {"notes": ["The static permittivity is too unsure to count as a result. A polar vibration, at 15 cm⁻¹, is too near zero to tell whether the crystal would distort, since for such a vibration a real frequency under 21 cm⁻¹ can't be told from an imaginary one."]}}, {"method": "HSE06", "program": "dft", "structure_from": "r²SCAN", "calculation": "the dielectric response", "magnetic_order_of_its_ground_state": "ferromagnetic, undecided", "qualified_as": {"electronic permittivity": "on the structure from r²SCAN", "refractive index": "on the structure from r²SCAN, of the electrons alone, at long wavelengths", "birefringence": "on the structure from r²SCAN, of the electrons alone, at long wavelengths; in size"}, "caution": "Some of these results are doubtful; see the notes after them.", "values": {"electronic permittivity": 3.92, "refractive index": 1.98, "birefringence": 0.0989}, "details": {"electronic permittivity": "a mean over directions, with 4.05 along a, 4.03 along b and 3.66 along c of the calculated Pmmn cell", "refractive index": "a mean over directions, with 2.01 along a, 2.01 along b and 1.91 along c of the calculated Pmmn cell"}, "vCPU_hours": 27, "longest_run": "HSE06 DFPT permittivity and Born charges with their ground state (30 atoms, 24 k-points, spin-polarised): 49 min on 32 vCPUs (Intel Xeon)", "notes_on_the_results": {"notes": ["The static permittivity is too unsure to count as a result.", "A vibration at Γ is imaginary, at 27i cm⁻¹, so in r²SCAN the crystal would distort, unless zero-point motion or heat holds it.", "Other imaginary ones lie at 10i cm⁻¹."]}}, {"method": "HSE06", "program": "dft", "structure_from": "r²SCAN+D3", "calculation": "the dielectric response", "magnetic_order_of_its_ground_state": "ferromagnetic, undecided", "qualified_as": {"electronic permittivity": "on the structure from r²SCAN+D3", "refractive index": "on the structure from r²SCAN+D3, of the electrons alone, at long wavelengths", "birefringence": "on the structure from r²SCAN+D3, of the electrons alone, at long wavelengths; in size"}, "caution": "Some of these results are doubtful; see the notes after them.", "values": {"electronic permittivity": 3.96, "refractive index": 1.99, "birefringence": 0.0907}, "details": {"electronic permittivity": "a mean over directions, with 4.09 along a, 4.07 along b and 3.73 along c of the calculated Pmmn cell", "refractive index": "a mean over directions, with 2.02 along a, 2.02 along b and 1.93 along c of the calculated Pmmn cell"}, "vCPU_hours": 16, "longest_run": "HSE06 DFPT permittivity and Born charges with their ground state (30 atoms, 24 k-points, spin-polarised): 30 min on 32 vCPUs (AMD EPYC)", "notes_on_the_results": {"notes": ["The static permittivity is too unsure to count as a result. A polar vibration, at 11i cm⁻¹, is too near zero to tell whether the crystal would distort, since for such a vibration a real frequency under 21 cm⁻¹ can't be told from an imaginary one."]}}, {"method": "HSE06", "program": "dft", "structure_from": "r²SCAN+D4", "calculation": "the dielectric response", "magnetic_order_of_its_ground_state": "ferromagnetic, undecided", "qualified_as": {"electronic permittivity": "on the structure from r²SCAN+D4", "refractive index": "on the structure from r²SCAN+D4, of the electrons alone, at long wavelengths", "birefringence": "on the structure from r²SCAN+D4, of the electrons alone, at long wavelengths; in size"}, "caution": "Some of these results are doubtful; see the notes after them.", "values": {"electronic permittivity": 3.96, "refractive index": 1.99, "birefringence": 0.0918}, "details": {"electronic permittivity": "a mean over directions, with 4.08 along a, 4.07 along b and 3.72 along c of the calculated Pmmn cell", "refractive index": "a mean over directions, with 2.02 along a, 2.02 along b and 1.93 along c of the calculated Pmmn cell"}, "vCPU_hours": 22, "longest_run": "HSE06 DFPT permittivity and Born charges with their ground state (30 atoms, 24 k-points, spin-polarised): 41 min on 32 vCPUs (AMD EPYC)", "notes_on_the_results": {"notes": ["The static permittivity is too unsure to count as a result. A polar vibration, at 8 cm⁻¹, is too near zero to tell whether the crystal would distort, since for such a vibration a real frequency under 21 cm⁻¹ can't be told from an imaginary one."]}}, {"method": "r²SCAN+rVV10 with independent particles and HSE06's gap", "program": "dft", "structure_from": "r²SCAN+rVV10", "calculation": "an absorption spectrum", "magnetic_order_of_its_ground_state": "ferromagnetic, undecided", "qualified_as": {"electronic permittivity": "a mean over directions"}, "values": {"electronic permittivity": 4.01}, "vCPU_hours": 5.3, "longest_run": "r²SCAN+rVV10 single point with independent-particle optics (30 atoms, 96 k-points, 92 empty bands, spin-polarised): 16 min on 16 vCPUs (AMD EPYC)", "time_is_shared_with": ["r²SCAN+rVV10 with independent particles and HSE06's gap, at 589 nm", "r²SCAN+rVV10 with independent particles and HSE06's gap, at long wavelengths"]}, {"method": "r²SCAN+rVV10 with independent particles and HSE06's gap, at 589 nm", "program": "dft", "structure_from": "r²SCAN+rVV10", "calculation": "an absorption spectrum", "magnetic_order_of_its_ground_state": "ferromagnetic, undecided", "qualified_as": {"refractive index": "a mean over directions", "birefringence": "in size"}, "values": {"refractive index": 2.06, "birefringence": 0.0776}, "vCPU_hours": 5.3, "longest_run": "r²SCAN+rVV10 single point with independent-particle optics (30 atoms, 96 k-points, 92 empty bands, spin-polarised): 16 min on 16 vCPUs (AMD EPYC)", "time_is_shared_with": ["r²SCAN+rVV10 with independent particles and HSE06's gap", "r²SCAN+rVV10 with independent particles and HSE06's gap, at long wavelengths"]}, {"method": "r²SCAN+rVV10 with independent particles and HSE06's gap, at long wavelengths", "program": "dft", "structure_from": "r²SCAN+rVV10", "calculation": "an absorption spectrum", "magnetic_order_of_its_ground_state": "ferromagnetic, undecided", "qualified_as": {"refractive index": "a mean over directions", "birefringence": "in size"}, "values": {"refractive index": 2.0, "birefringence": 0.0635}, "vCPU_hours": 5.3, "longest_run": "r²SCAN+rVV10 single point with independent-particle optics (30 atoms, 96 k-points, 92 empty bands, spin-polarised): 16 min on 16 vCPUs (AMD EPYC)", "time_is_shared_with": ["r²SCAN+rVV10 with independent particles and HSE06's gap", "r²SCAN+rVV10 with independent particles and HSE06's gap, at 589 nm"]}]}, "without_a_value": [{"methods": ["the dielectric response, on HSE06", "the dielectric response, on HSE06+D3", "the dielectric response, on HSEsol", "the dielectric response, on PBE0", "the dielectric response, on B3LYP"], "why": "It ran, and gave no value of this that we count. Its report says: This tool's values are printed only as calculated, and are too unsure to count as results. It has a soft vibration that may be polar, which may need a finer k-mesh than is used for a cell of this size."}, {"methods": ["the dielectric response, on r²SCANh"], "why": "It ran, and gave no value of this that we count. Its report says: A magnet's response isn't set up here in r²SCANh."}, {"methods": ["the dielectric response, on r²SCAN0"], "why": "It ran, and gave no value of this that we count. Its report says: A magnet's response isn't set up here in r²SCAN0."}, {"methods": ["the electrons' response (functional: r2scan)"], "why": "Our set-up doesn't run it: The response to a field isn't set up here in r²SCAN for a magnet."}, {"methods": ["an absorption spectrum (gap: G0W0)"], "why": "Our set-up doesn't run it: Our memory limits G₀W₀ to a magnetic cell of up to 280 Å³, and this one has 453."}, {"methods": ["an absorption spectrum with spin–orbit coupling"], "why": "Our set-up doesn't run it: A magnet's spectrum with spin–orbit coupling hasn't been set up here."}], "notes_on_the_results": {"notes_on_several_methods": [{"methods": ["LDA", "BLYP", "PBE", "PBEsol, on the structure from PBEsol", "revPBE", "RPBE", "PBE+D3", "revPBE+D3"], "note": "Its relaxed structure has space group Pmn2_1."}]}}